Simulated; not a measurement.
{"material": "YRh5", "structure_type": "space group P6/mmm", "space_group": "P6/mmm (191)", "method": "Plane-wave PAW DFT, on a perfect, fully ordered crystal. r²SCAN, PBEsol and RPBE each relaxed it at 0 K within its space group, and searched its primitive cell for a lower electronic or magnetic state. Each keeps its own lattice. The main method is r²SCAN, whose lattice and moments any further method takes, with no such search. Spin–orbit coupling is left out unless it's named. The linearised Boltzmann equation was solved with harmonic phonons and their couplings from density-functional perturbation theory. It leaves out thermal expansion, anharmonicity, defects, and scattering by other electrons or by spins. A mean resistivity is that of the mean conductivity. A mean free path is the Fermi surface's ρλ over the resistivity, unless it's weighted by the current.", "lab_check": "This method missed its lab check. At room temperature the main method differed from the measured phonon-limited resistivities of 10 compounds by a factor of 1.6 on average (7 too low). Studies of one compound can differ by 70%. It differed from 16 less certain values, most of which include defects' resistance, by a factor of 1.9 on average (15 too low).", "conventional_cell_by_method": {"r²SCAN": {"a_A": 5.1831, "c_A": 4.2907}, "PBEsol": {"a_A": 5.152, "c_A": 4.2666}, "RPBE": {"a_A": 5.258, "c_A": 4.3511}}, "primitive_cell_in_r²SCAN": {"vectors_A": [[5.1831, 0.0, 0.0], [-2.5916, 4.4887, 0.0], [0.0, 0.0, 4.2907]], "fractional_sites": [["Y", 0.0, 0.0, 0.0], ["Rh", 0.3333, 0.6667, 0.0], ["Rh", 0.6667, 0.3333, 0.0], ["Rh", 0.5, 0.0, 0.5], ["Rh", 0.0, 0.5, 0.5], ["Rh", 0.5, 0.5, 0.5]]}, "doubts": ["Some of these results are doubtful; see the notes after them."], "no_result_at_295_K": {"r²SCAN": "Its harmonic phonons have imaginary modes, of up to 8.9i meV, beside which the resistivity has no converged value. With any such modes left out, the bulk's mean came to 37.2 µΩ cm at 295 K, which may be far off.", "PBEsol": "Its harmonic phonons have imaginary modes, of up to 9.3i meV, beside which the resistivity has no converged value. With any such modes left out, the bulk's mean came to 35.8 µΩ cm at 295 K, which may be far off.", "RPBE": "Its harmonic phonons have imaginary modes, of up to 8.4i meV, beside which the resistivity has no converged value. With any such modes left out, the bulk's mean came to 40.9 µΩ cm at 295 K, which may be far off.", "r²SCAN with spin–orbit coupling": "Its harmonic phonons have imaginary modes, of up to 8.8i meV, beside which the resistivity has no converged value. With any such modes left out, the bulk's mean came to 44.3 µΩ cm at 295 K, which may be far off."}, "no_result_at_373_K": {"r²SCAN": "Its harmonic phonons have imaginary modes, of up to 8.9i meV, beside which the resistivity has no converged value. With any such modes left out, the bulk's mean came to 47 µΩ cm at 373 K, which may be far off.", "PBEsol": "Its harmonic phonons have imaginary modes, of up to 9.4i meV, beside which the resistivity has no converged value. With any such modes left out, the bulk's mean came to 45.6 µΩ cm at 373 K, which may be far off.", "RPBE": "Its harmonic phonons have imaginary modes, of up to 8.5i meV, beside which the resistivity has no converged value. With any such modes left out, the bulk's mean came to 52.2 µΩ cm at 373 K, which may be far off.", "r²SCAN with spin–orbit coupling": "Its harmonic phonons have imaginary modes, of up to 8.8i meV, beside which the resistivity has no converged value. With any such modes left out, the bulk's mean came to 56 µΩ cm at 373 K, which may be far off."}, "no_result_at_673_K": {"r²SCAN": "Its harmonic phonons have imaginary modes, of up to 9i meV, beside which the resistivity has no converged value. With any such modes left out, the bulk's mean came to 85.2 µΩ cm at 673 K, which may be far off.", "PBEsol": "Its harmonic phonons have imaginary modes, of up to 9.3i meV, beside which the resistivity has no converged value. With any such modes left out, the bulk's mean came to 85.3 µΩ cm at 673 K, which may be far off.", "RPBE": "Its harmonic phonons have imaginary modes, of up to 8.5i meV, beside which the resistivity has no converged value. With any such modes left out, the bulk's mean came to 96.8 µΩ cm at 673 K, which may be far off.", "r²SCAN with spin–orbit coupling": "Its harmonic phonons have imaginary modes, of up to 8.8i meV, beside which the resistivity has no converged value. With any such modes left out, the bulk's mean came to 101 µΩ cm at 673 K, which may be far off."}, "notes_on_the_results": {"doubts": ["In r²SCAN, PBEsol, RPBE and r²SCAN with spin–orbit coupling the program warned that its phonons hadn't converged with their meshes.", "Its lattice has imaginary harmonic phonons at 295 K in r²SCAN, PBEsol, RPBE and r²SCAN with spin–orbit coupling, of up to 9.3i meV. Whether the real crystal keeps this structure wasn't calculated."]}, "run_times": ["r²SCAN relaxation of the crystal, with a search for lower electronic states, in the DFT code (6 atoms): 39 s on 32 vCPUs (AMD EPYC).", "PBEsol relaxation of the crystal, with a search for lower electronic states, in the DFT code (6 atoms): 51 s on 32 vCPUs (AMD EPYC 9755).", "RPBE relaxation of the crystal, with a search for lower electronic states, in the DFT code (6 atoms): 49 s on 32 vCPUs (Intel Xeon).", "r²SCAN phonons and phonon-limited resistivity, in the DFT code, 2 runs (6 atoms): 593 to 717 s each on 32 vCPUs (AMD EPYC).", "PBEsol phonons and phonon-limited resistivity, in the DFT code (6 atoms): 100 s on one H100.", "RPBE phonons and phonon-limited resistivity, in the DFT code, 2 runs (6 atoms): 471 to 558 s each on 32 vCPUs (AMD EPYC).", "r²SCAN with spin–orbit coupling phonons and phonon-limited resistivity, in the DFT code, 2 runs (6 atoms): 3,147 to 5,420 s each on 32 vCPUs (AMD EPYC).", "PBEsol phonons and phonon-limited resistivity, in the DFT code (6 atoms): 608 s on 32 vCPUs (Intel Xeon).", "r²SCAN phonons and phonon-limited resistivity, in the DFT code (6 atoms): 275 s on one H100."]}